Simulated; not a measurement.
{"formula": "NbAl", "space_group": "P2_1/m", "property": "plasma frequency and Fermi velocity", "method": {"name": "r²SCAN", "program": "The DFT code and BoltzTraP2 26.3.1", "known_error": "In our tests on 28 metals, its plasma frequencies missed the measured ones by 13% in the median and were mostly too high, most of all in the magnets Fe and FeSn, at 1.7 and 2.6 times the measured."}, "notes": ["BoltzTraP2 interpolated the bands from 855 irreducible k-points. The sums over the Fermi surface are at 300 K, without spin–orbit coupling. The plasma frequency is Drude's, unscreened. All electrons are taken to have one mean free path λ, which isn't calculated. Correlations that make electrons heavier are left out."], "caution": "The crystal's structure or ground state is in some doubt; see the notes after the results.", "structure": {"cell": {"a": 2.905, "b": 4.555, "c": 5.084, "beta": 96.22}, "sites": [["Nb", "2e", 0.082, 0.25, 0.3468], ["Al", "2e", 0.5048, 0.25, 0.8488]], "relaxed_in": "r²SCAN", "starting_structure": "a calculated one from the Alexandria database"}, "values": {"plasma_frequency_eV": 4.42, "rms_fermi_velocity_1e5_m_per_s": 4.98, "resistivity_times_mean_free_path_1e-16_ohm_m2": 13.5, "lowest_plasma_frequency_eV": 3.58, "highest_plasma_frequency_eV": 5.05, "resistivity_times_mean_free_path_along_best_axis_1e-16_ohm_m2": 11.3, "resistivity_times_mean_free_path_along_worst_axis_1e-16_ohm_m2": 19.3}, "ground_state": {"method": "r²SCAN", "program": "dft", "energy_above_hull_meV_per_atom": 56, "magnetic_order": "none"}, "notes_on_the_results": {"notes": ["The plasma frequency is 5.05 eV normal to the ab plane, 4.51 along b and 3.58 along a, with a root mean square of 4.42. On their own k-mesh, these sums have 0.50 states per eV and atom at the Fermi level.", "The resistivity times λ is 11.3 × 10⁻¹⁶ Ω m² normal to the ab plane, 12.3 along b and 19.3 along a, with a harmonic mean of 13.5.", "The remaining notes are on the crystal's structure and ground state.", "Another structure of this formula, one built by analogy with a form of VAl, in space group Cmmm, lies 7 meV per atom below the crystal."]}, "run_times": {"this_property": ["r²SCAN single point with band energies, 2 runs (4 atoms, 660 k-points): 14 s (bands at 320 k-points) and 15 s (bands at 312 k-points) on 4 vCPUs (Intel Xeon).", "r²SCAN single point with band energies (4 atoms, 660 k-points, bands at 855 k-points): 7 s on 16 vCPUs (Intel Xeon).", "BoltzTraP2, band interpolation and Boltzmann transport, 2 runs (4 atoms, 4 bands): 6 s (312 irreducible k-points) and 8 s (855 irreducible k-points) on 4 vCPUs (AMD EPYC).", "Together these used 4.7 vCPU-minutes."]}}